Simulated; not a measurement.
{"formula": "MnFe2O4", "space_group": "Fd-3m", "property": "the elastic constants, and the bulk, shear and Young's moduli, in a hybrid", "method": {"name": "small strains in a hybrid, starting from the crystal as relaxed in PBE0", "program": "dft", "run_in": "PBE0", "as_run": ["The DFT code strained the relaxed crystal in PBE0. Its stresses aren't corrected for its coarse k-mesh, since r²SCAN may not hold this insulator's state."], "in_general": "The crystal is strained slightly along each independent direction, in the hybrid that relaxed it and its own magnetic order. Each cell's atoms are relaxed on a coarse k-mesh, and r²SCAN's change of stress on a fine one corrects for that, except in a magnetic or correlated insulator, or where a strain nearly closes r²SCAN's gap. The moduli are Hill's means at 0 K. The DFT code relaxes the crystal and each strained cell's atoms, and gives the stresses. Our own scripts combine them and fit the constants.", "caveats": ["It is calculated as a normal spinel, with all the Mn on the tetrahedral sites. Real samples are partly inverted."]}, "notes": ["The DFT code strained the relaxed crystal in PBE0. Its stresses aren't corrected for its coarse k-mesh, since r²SCAN may not hold this insulator's state."], "structure": {"origin_choice": 2, "cell": {"a": 8.508}, "sites": [["Mn", "8a", 0.125, 0.125, 0.125], ["Fe", "16d", 0.5, 0.5, 0.5], ["O", "32e", 0.2616, 0.2616, 0.2616]], "relaxed_in": "PBE0", "starting_structure": "a measured one from the Crystallography Open Database"}, "values": {"bulk_modulus_in_GPa": 176, "shear_modulus_in_GPa": 67, "Young's_modulus_in_GPa": 179}, "notes_on_the_results": {"notes": ["Elastic constants in GPa (atoms relaxed under strains of about 1%): C₁₁ = 234, C₁₂ = 146, C₄₄ = 89.4.", "A polycrystal, by Hill's mean: bulk modulus 176 GPa, shear modulus 67.3 GPa, Young's modulus 179 GPa, Poisson's ratio 0.33."]}, "run_times": {"this_calculation": ["PBE0 relaxation in a fixed cell for the elastic constants, 3 runs (14 atoms, 4×4×4 k-mesh, spin-polarised): from 65 s (1 step) to 13 min (5 steps) on 16 vCPUs, summing to 21 min."]}}